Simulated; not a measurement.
{"formula": "YPd9Al2", "space_group": "P4/mmm", "property": "orbital make-up of the electronic states", "method": {"name": "r²SCAN, with Löwdin's projections of the states", "program": "our DFT code", "known_error": "In our tests on 61 crystals, our DFT code and VASP agreed within 0.05 eV on a centre and 1 point on a share nine times in ten, but another choice of orbitals often changes a share by 10 to 60% of itself, and typically moves a centre by 0.1 eV, or by 0.3 for an early metal's d and 0.7 for a metal's p."}, "notes": ["Our DFT code projects the states on free atoms' orbitals, made orthogonal by Löwdin's method, and our own script averages over energy, so counts and shares are approximate.", "A shell's centre is the mean energy of the middle 80% of its filled states, over all its element's atoms, and its marks are the means around their 10% and 90% points. Its count includes its share of the bonds, so a formally empty shell has one too.", "Energies are from the Fermi level, and states are counted down to −12 eV, or −17 for Y 4d and Al 3p. A shell may have gaps between its marks, so its centre is a mean and needn't be a level. Weight in a distant band can pull a mark far out, and the centre too.", "Densities of states are of both spins, and are converged to about 5%, except beside narrow peaks and in dips. Those at the Fermi level are averaged over about 0.1 eV, so beside a steep edge they take in its tail.", "The rest of the states lies in shells that aren't named, such as most elements' outer s, or in no orbital, as between the atoms. Most metals' empty p shells aren't projected on, so their neighbours' counts and shares take in part of that weight.", "The d shell of Y is wide enough to take in part of the neighbours' states, so its weight in the filled states and at the Fermi level can be too high."], "values": {"filled_shells": {"Y 4d": {"electrons_per_atom": 2.0, "centre_eV": -2.69, "lower_mark_eV": -4.6, "upper_mark_eV": -0.5}, "Pd 4d": {"electrons_per_atom": 9.3, "centre_eV": -2.73, "lower_mark_eV": -4.6, "upper_mark_eV": -0.9}, "Al 3p": {"electrons_per_atom": 1.9, "centre_eV": -3.9, "lower_mark_eV": -5.7, "upper_mark_eV": -1.2}}, "states_at_the_fermi_level_per_eV_per_atom": 0.63, "mean_states_per_eV_per_atom_in_ranges_from_the_fermi_level": {"−1.5 to 0 eV": 1.14, "−0.3 to 0 eV": 0.85, "0 to 0.3 eV": 0.41, "0 to 1.5 eV": 0.22}, "shares_at_the_fermi_level_percent": {"Pd 4d": 72, "Y 4d": 5, "Al 3p": 5, "the rest": 18}, "states_at_the_fermi_level_per_eV_per_atom_of_its_element": {"Y 4d": 0.4, "Pd 4d": 0.61, "Al 3p": 0.18}}, "structure": {"cell": {"a": 3.998, "c": 11.572}, "sites": [["Y", "1a", 0, 0, 0], ["Pd", "1c", 0.5, 0.5, 0], ["Pd", "2e", 0, 0.5, 0.5], ["Pd", "2h", 0.5, 0.5, 0.3402], ["Pd", "4i", 0, 0.5, 0.1837], ["Al", "2g", 0, 0, 0.342]], "relaxed_in": "r²SCAN", "starting_structure": "a calculated one from the Alexandria database"}, "ground_state": {"method": "r²SCAN", "program": "our DFT code", "energy_above_hull_meV_per_atom": 42, "magnetic_order": "none"}, "notes_on_the_results": {"notes": ["Within 1.5 eV of the Fermi level the density of states, per eV and atom and averaged over about 0.1 eV, is highest (2.00) at the lower end of that range. Within 1.5 eV of the Fermi level it is lowest (0.13) at +0.60 eV."]}, "run_times": {"this_property": ["Our DFT code, r²SCAN single point with density of states (12 atoms, 243 k-points, 1,734-point k-mesh for the density of states): 42 s on 16 vCPUs (Intel Xeon)."]}}